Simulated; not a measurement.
{"material": "amorphous Ge₈In₅Te₆₉Se₁₈", "family": "selector and phase-change alloys", "design": {"base": "Te", "second": "Ge", "second_percent": 8, "third": "Se", "third_percent": 18, "fourth": "In", "fourth_percent": 5}, "nominal_atomic_percent": {"Ge": 8.0, "In": 5.0, "Se": 18.0, "Te": 69.0}, "method": "One cell of this glass. A learned potential (a NEP) made a melt of about 100 atoms at 1400 K. The DFT code then cooled it on r²SCAN+rVV10's own forces, from 1200 to 300 K at 14 K/ps under 0.3 GPa, at Γ, with large-core PAW datasets, a cutoff of 300 eV, a smearing of 0.15 eV, steps of 10 fs and a loose convergence of the electrons. It then relaxed the atoms and the volume at 0 K, with its usual datasets. One cell's values scatter about the glass's. The load was chosen to bring six trial glasses near their measured densities when a learned potential cooled them. So fast a quench leaves more disorder than a real glass has, and the composition may really crystallise or unmix. The DFT code calculated the cells in r²SCAN+rVV10 at Γ, without spin. A cell counts as relaxed if no force is over 0.15 eV/Å. A learned potential proposes how the ions follow a strain or a field, and directions in which it slides are pinned. That can leave one cell's modulus a fifth too high. The moduli are Voigt's averages, an upper bound. Neighbours are counted within 0.4 Å of the sum of their covalent radii but not across four-membered rings, and their means are over the atoms. The mean bond length averages each kind of bond's median. The formation energy is from the elements' crystals, in the same build and at the same cutoff but on their own k-meshes, with no correction. The electrons' responses are plain r²SCAN's. ε∞ and the Born charges are by perturbation theory, on a shifted 2×2×2 mesh. The spectrum is the DFT code's, of independent electrons on a 2×2×2 mesh, with the empty bands raised by HSE06's shift. Tauc's line is fitted where α is 100,000 to 400,000 per cm. The index is at 1550 nm, from that spectrum alone. The index leaves out the defects' absorption, below the Tauc gap or under 0.25 eV in r²SCAN. From that cut up to the foot of the range of Tauc's fit, or to 0.2 eV above the cut if that is higher, ε₂ is capped by a curve of Tauc's form, (1 − cut/E)², which is scaled to meet the spectrum there, so that ε₂ falls to zero with no step. That shape is a choice. The cut, and the share of ε₂ that the cap keeps, are the whole glass's. A nearly gapless cell's index can be a fifth from the others'. In plain r²SCAN this cell's gap is 0.37 eV at Γ, but 0.14 eV on the spectrum's mesh, so a gap at Γ overstates its band gap.", "check_against_measurements": "None of these values has been checked against measurements.", "atoms_in_the_cell": {"Ge": 8, "In": 4, "Se": 18, "Te": 68}, "density_g_per_cm3": 5.51, "youngs_modulus_gpa": null, "mean_coordination": 2.449, "mean_bond_length_angstrom": 2.708, "formation_energy_ev_per_atom": 0.022, "refractive_index": 4.324, "tauc_gap_ev": 0.631, "bulk_modulus_gpa": null, "shear_modulus_gpa": null, "hse06_gap_between_levels_at_gamma_ev": 0.57, "failures": ["It gave no response to a field. Its gap in r²SCAN is under 0.25 eV, at Γ or on a 2×2×2 mesh, which is too narrow for a response to a field."], "structure_relaxed_by_dft": {"cubic_cell_side_angstrom": 14.973, "positions_angstrom": {"Ge": [[10.813, 6.976, 13.69], [12.721, 2.412, 11.34], [4.035, 13.385, 3.129], [0.079, 1.135, 5.237], [6.334, 3.343, 2.119], [10.572, 11.614, 9.515], [5.476, 10.369, 4.573], [8.282, 5.829, 5.466]], "In": [[1.39, 0.634, 10.083], [6.045, 12.471, 7.092], [10.654, 3.296, 7.523], [9.219, 10.894, 5.533]], "Se": [[7.617, 5.136, 0.946], [1.888, 2.86, 8.883], [14.854, 5.136, 2.267], [10.469, 5.725, 6.392], [10.281, 9.525, 10.542], [4.525, 8.556, 3.384], [11.391, 5.725, 11.659], [12.111, 12.893, 10.833], [8.512, 1.963, 8.399], [14.952, 3.425, 5.636], [12.908, 12.201, 14.29], [0.431, 13.758, 8.467], [12.208, 2.087, 1.564], [1.983, 0.627, 1.626], [3.845, 11.75, 5.574], [6.939, 9.862, 6.435], [14.294, 0.591, 11.748], [11.212, 5.915, 0.794]], "Te": [[10.418, 9.135, 3.745], [12.985, 3.58, 9.024], [6.53, 1.497, 11.975], [13.866, 8.44, 10.361], [4.547, 14.504, 0.505], [14.817, 6.281, 7.064], [0.448, 10.152, 6.72], [10.084, 3.48, 0.861], [11.497, 11.444, 7.083], [9.65, 10.875, 0.662], [14.64, 8.165, 13.148], [8.054, 1.248, 1.777], [4.118, 0.989, 4.359], [13.215, 4.087, 13.329], [0.128, 12.59, 4.609], [4.428, 10.713, 9.044], [0.686, 0.892, 14.176], [14.788, 0.089, 2.845], [6.377, 5.182, 13.618], [6.506, 9.36, 10.228], [8.269, 7.456, 3.418], [0.092, 10.869, 9.574], [11.651, 14.884, 0.322], [7.198, 14.311, 14.564], [0.913, 3.649, 13.762], [8.011, 13.458, 5.003], [8.304, 13.003, 9.46], [1.575, 11.582, 1.224], [5.182, 14.823, 8.325], [9.576, 14.735, 7.591], [4.066, 11.573, 0.079], [9.187, 5.817, 10.187], [10.94, 1.993, 5.029], [13.718, 6.763, 3.885], [3.569, 14.661, 11.632], [10.536, 1.062, 11.812], [3.981, 8.489, 14.402], [0.781, 6.471, 9.777], [6.717, 12.001, 12.689], [0.325, 12.463, 13.789], [6.584, 6.2, 7.453], [4.436, 5.274, 5.997], [3.123, 7.6, 5.307], [8.722, 3.149, 12.502], [12.296, 9.179, 14.264], [2.853, 8.221, 11.853], [2.019, 7.032, 0.827], [6.125, 1.568, 6.365], [4.595, 3.128, 14.343], [8.335, 7.686, 13.033], [5.014, 7.004, 10.631], [12.743, 14.967, 5.675], [6.57, 12.13, 2.898], [0.231, 9.073, 3.661], [13.081, 11.363, 3.044], [3.366, 11.943, 11.382], [1.71, 3.951, 3.679], [12.841, 14.333, 8.811], [3.196, 3.68, 10.925], [11.086, 13.431, 2.607], [7.932, 3.504, 4.353], [10.105, 7.833, 8.453], [3.806, 4.927, 1.546], [2.21, 14.941, 6.253], [7.638, 9.02, 0.381], [13.15, 8.542, 7.114], [9.445, 12.143, 13.094], [5.787, 3.415, 10.016]]}}, "notes_on_the_results": {"why_null": "Values of youngs_modulus_gpa, bulk_modulus_gpa and shear_modulus_gpa that aren't known to be sound are left out."}, "run_times": ["melt and quench on a learned NEP in LAMMPS, and an anneal on PET-MAD-S 1.6, of which only 4 hot melts are used here, 6 runs (98 to 102 atoms): 788 to 1,038 s each on 4 vCPUs (AMD EPYC).", "r²SCAN+rVV10 dynamics in the DFT code, for one of a quench's four stages, 16 runs (98 to 102 atoms): 200 to 308 s each on one H100.", "r²SCAN+rVV10 relaxation, 4 runs (98 to 102 atoms): 548 to 971 s each on 8 vCPUs (Intel Xeon).", "r²SCAN optical spectrum and HSE06 levels in the DFT code, 4 runs (98 to 102 atoms): 146 to 488 s each on 16 vCPUs (AMD EPYC, Intel Xeon).", "r²SCAN+rVV10 elastic constants in the DFT code, with the ions' moves proposed by the learned potential PET-MAD-S 1.6, 4 runs (98 to 102 atoms): 340 to 855 s each on 16 vCPUs (AMD EPYC, Intel Xeon).", "r²SCAN response to a field in the DFT code, 3 runs (98 to 102 atoms): 29 to 33 s each on one H100.", "r²SCAN+rVV10 force constants in the DFT code, along moves proposed by the learned potential PET-MAD-S 1.6, 3 runs (98 to 102 atoms): 172 to 261 s each on 16 vCPUs (AMD EPYC)."]}